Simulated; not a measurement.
{"formula": "TiCuZn2", "space_group": "P4/mmm", "property": "optical response and colour of a metal", "method": {"name": "r²SCAN", "program": "dft", "known_error": "In our tests on 21 metals, its reflectance near 633 nm missed the measured one by 4 percentage points in the median, but by 19 to 28 in copper, TiN and AuAl₂, and in an earlier test by 38 in VN."}, "notes": ["The spectrum is that of independent particles, without local fields or spin–orbit coupling. The free electrons' damping isn't calculated, but taken as 0.1 eV. The transitions between bands are smeared by 0.1 eV, and their lifetimes, which would smooth peaks and dips, are left out.", "A reflectance is a flat surface's at normal incidence, and the colour is that of its mirror reflection in daylight. They and ε are means over polarisations. The film is free-standing and has that mean ε, and the sunlight is AM1.5G. The sphere is far smaller than the wavelength, and a value for a range is a mean over photon energy. The dip is the lowest clear local minimum from 390 to 750 nm, and its place is only rough.", "r²SCAN puts the filled d bands of Cu too high, so any transitions from them begin too low, in a true metal by some tenths of an eV. These are the figures of the magnetic order that is given, and can change much with that order. The plasma energy and colour can be far off if the moments are false.", "The lowest plasmon is taken as the first energy at which ε₁ rises through zero with an ε₂ under 2, or under 5 if that zero is sharp. The strongest peak of energy loss can lie far higher. Over 8 eV ε₁ often grazes zero, so the plasmon can be many eV wide, and another zero could have counted. Its energy hasn't been tested against measurement.", "The remaining notes are on the crystal's structure and ground state.", "r²SCAN can give a metal moments that are too large, or that the real one lacks, and can choose the wrong order."], "caution": "The crystal's structure or ground state is in some doubt; see the notes after the results.", "structure": {"cell": {"a": 2.829, "c": 6.951}, "sites": [["Ti", "1a", 0, 0, 0], ["Cu", "1b", 0, 0, 0.5], ["Zn", "2h", 0.5, 0.5, 0.2771]], "relaxed_in": "r²SCAN", "starting_structure": "a calculated one from the Alexandria database"}, "values": {"unscreened_plasma_energy_of_free_electrons_eV": 5.43, "least_unscreened_plasma_energy_over_polarisations_eV": 4.29, "polarisation_of_plasmon_and_onset": "across c", "lowest_plasmon_eV": 14.8, "interband_onset_eV": null, "reflectance_percent": {"450 nm": 48, "550 nm": 46, "633 nm": 50, "650 nm": 50}, "permittivity_at_633_nm": {"ε1": -0.8, "ε2": 15}, "dip_in_reflectance": {"wavelength_nm": 500, "reflectance_percent": 45}, "interband_ε2": {"0.5 eV": 63, "0.75 eV": 40, "1 eV": 20, "1.25 eV": 14, "1.5 eV": 15, "2 eV": 14, "3 eV": 15, "5 eV": 12}, "plasmonic_quality_−ε1/ε2_at_633_nm": 0.05, "colour_CIELAB": {"L*": 74, "a*": 4, "b*": -1, "C*": 4}, "sunlight_absorbed_by_an_opaque_piece_percent": 40, "daylight_through_a_10_nm_film_percent": 31, "width_of_hyperbolic_range_eV": 0.0, "absorption_of_a_small_sphere_in_water_um2_per_um3": {"400 to 700 nm": 16, "700 to 1350 nm": 7.2}, "mean_interband_ε2_from_800_to_2500_nm": 28}, "ground_state": {"method": "r²SCAN", "program": "dft", "energy_above_hull_meV_per_atom": 35, "magnetic_order": "antiferromagnetic", "kind_of_order_is_decided_in_this_method": false}, "notes_on_the_results": {"notes": ["The free electrons' plasma energy is 5.43 eV (5.9 across c and 4.3 along c). The plasmon is given for light polarised across c, where the crystal conducts best. That polarisation's ε₁ first rises through zero at 2.19 eV, but with an ε₂ of 14 that is too damped to count as a plasmon. The lowest zero that is sharp, or has little loss, is the plasmon at 14.80 eV.", "Up to 8 eV, the mean ε₂ of the transitions between bands has a local peak of 13 at 5.1 eV. For light polarised across c, the ε₂ of the transitions between bands is already over 1 at 0.3 eV, the lowest energy that is looked at, so no onset is given. A clear window, in which it stays under 1 just above the plasmon, is looked for only where the plasmon lies under 5 eV.", "At 633 nm, by axis, ε is −1.7 + 16i across c and 0.89 + 13i along c. Depending on the polarisation, it reflects 52% across c and 45% along c, a contrast of 7 points.", "Between 0.5 and 5 eV, a small sphere of it in water absorbs with its most prominent peak at 4.48 eV, where its cross-section for each volume is 58 μm² per μm³ and ε is −2.3 + 6.1i for the polarisation that absorbs most. The sphere's plasmon needs ε₁ near −3.5 and a small ε₂.", "From 2.90 eV to 3.21 eV, ε₁ is negative for one polarisation and positive for another, and that is the widest of several such stretches. But to count as hyperbolic it has to be larger in size than ε₂ in both, and no such range is 0.05 eV wide. Within that stretch it comes nearest at 3.12 eV, where ε is 1.1 + 15i across c and −2.1 + 15i along c.", "The remaining notes are on the crystal's structure and ground state.", "The magnetic order is undecided, since the lowest states are too close to rank with confidence."]}, "run_times": {"this_property": ["r²SCAN single point with independent-particle optics (8 atoms, 1,944 k-points, 972-point k-mesh for the optics, 102 bands, k·p interpolation between the k-points, spin-polarised): 69 s on 16 vCPUs (AMD EPYC)."]}}